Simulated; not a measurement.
{"formula": "Ba2LaAlTe5", "space_group": "Cmc2_1", "property": "surface energy and band edges", "of": {"face": "(0 0 1)", "terminations": ["Ba, with Te at 0.08 Å beneath it as cut", "Te, with Ba at 1.05 Å and Te at 1.51 Å beneath it as cut"]}, "method": {"name": "r²SCAN+rVV10 on a slab", "program": "dft"}, "notes": ["The cut breaks 13.0 Ba–Te (3.54 to 3.68 Å) bonds per nm², for the two new faces together.", "The slab's two sides differ, so its energy and stress are their means, and any pair of numbers is in the order of the terminations.", "The slab is bare and stoichiometric. A learned potential (PET-OMat) chose its cut.", "The values leave out spin–orbit coupling.", "The remaining notes are on the crystal's structure and ground state.", "The gap in r²SCAN+rVV10 is typically 20 to 30% too narrow, by our tests.", "With spin–orbit coupling a gap in r²SCAN+rVV10 is usually too narrow, so it needn't be nearer the real one than the gap without."], "caution": "Some of these results are doubtful; see the notes after them.", "structure": {"cell": {"a": 4.556, "b": 20.293, "c": 14.33}, "sites": [["Ba", "4a", 0, 0.1202, 0], ["Ba", "4a", 0, 0.1218, 0.3522], ["La", "4a", 0, 0.2001, 0.6579], ["Al", "4a", 0, 0.442, 0.268], ["Te", "4a", 0, 0.0348, 0.6665], ["Te", "4a", 0, 0.299, 0.0056], ["Te", "4a", 0, 0.3159, 0.3202], ["Te", "4a", 0, 0.3533, 0.6757], ["Te", "4a", 0, 0.4977, 0.9256]], "relaxed_in": "r²SCAN+rVV10", "starting_structure": "a calculated one from the Alexandria database", "slab": {"atoms": 36, "thickness_A": 28.7, "surface_cell": {"a": 4.56, "b": 10.4, "gamma": 77.3}}}, "values": {"mean_surface_energy_J_per_m2": null, "ionisation_energy_eV": null, "electron_affinity_eV": null}, "ground_state": {"method": "r²SCAN+rVV10", "program": "dft", "energy_above_hull_meV_per_atom": 14, "magnetic_order": "none"}, "notes_on_the_results": {"notes": ["As cut, the slab has an electric field inside, from a polar cut or from charge that passes between its sides, and it wasn't relaxed. Another termination of this face needn't have one. Such a field tilts a slab's levels, and makes its energy depend on its thickness. So its figures are unreliable, and none is given as a value."], "on_the_method": {"known_error": "None applies, since it gives no value."}}, "run_times": {"this_property": ["The learned potential PET-OMat, first guess at the structure, which DFT may not use (18 atoms): 8 s on 4 vCPUs (Intel Xeon).", "The learned potential PET-OMat, screening and relaxations of candidate slabs, 4 runs (at most 128 atoms): from 52 s (1 face) to 6.1 min (14 faces) on 16 vCPUs, summing to 11 min.", "r²SCAN+rVV10 relaxation in a fixed cell, 8 runs (cell with vacuum): from 57 s (36 atoms, 8 k-points, 6 steps) to 4.7 min (144 atoms, 2 k-points, 7 steps) on 16 vCPUs, summing to 17 min.", "r²SCAN+rVV10 single point, 26 runs: from 9 s (18 atoms, 22 k-points) to 8.3 min (72 atoms, 36 k-points, cell with vacuum) on 16 vCPUs (AMD EPYC), summing to 38 min.", "r²SCAN+rVV10 single point, 2 runs (18 atoms): 32 s (20 k-points) and 42 s (30 k-points) on 4 vCPUs.", "r²SCAN+rVV10 single point with band energies, 4 runs (cell with vacuum): from 2.6 min (54 atoms, 14 k-points, bands at 18 k-points) to 10 min (144 atoms, 2 k-points, bands at 9 k-points) on 16 vCPUs (AMD EPYC), summing to 26 min.", "r²SCAN+rVV10 single point with band energies, 2 runs (18 atoms, bands at 1 k-point): 21 s (10 k-points) and 27 s (24 k-points) on 4 vCPUs.", "HSE06 single point (18 atoms, 24 k-points): 40 s on 32 vCPUs (AMD EPYC).", "HSE06 single point, 4 runs (cell with vacuum): from 2.7 min to 3.3 min (both of those: 90 atoms, 1 k-point) on 16 vCPUs (AMD EPYC), summing to 12 min.", "Together these used 28 vCPU-hours.", "These runs were for 8 cuts of its faces together."]}}